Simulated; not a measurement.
{"formula": "BaAl2GeS6", "space_group": "P1", "property": "refractive index and optical absorption", "method": {"name": "r²SCAN by independent particles, moved to HSE06's gap, without excitons, local fields, phonons or spin–orbit coupling", "program": "dft", "known_error": "In our tests on 54 crystals with direct gaps over 1.2 eV, it missed the refractive index measured below the gap by 3% on average, while Abbe numbers were about a quarter too high, and absorption near the edge was often only half the measured."}, "notes": ["The onsets share the error of HSE06's gap. In our tests on 150 semiconductors to which it gave 1 to 4 eV, HSE06 missed the measured gap by 0.3 eV on average, and was up to about 1 eV too narrow in ionic ones.", "Coordinates of k are in the reciprocal axes of the conventional cell.", "The remaining notes are on the crystal's structure and ground state.", "The gap in r²SCAN is typically 20 to 30% too narrow, by our tests."], "values": {"refractive_index_at_long_wavelengths": 2.22, "electronic_permittivity": 4.95, "refractive_index_at_589_nm": 2.31, "refractive_index_at_589_nm_by_polarisation": {"at 38° from b": 2.29, "at 45° from a": 2.3, "at 47° from a": 2.34}, "birefringence_at_long_wavelengths": 0.044, "birefringence_at_589_nm": 0.053, "abbe_number": 20, "onset_of_direct_absorption_at_1_per_μm_eV": 4.01, "onset_above_band_gap_eV": 0.13, "onset_of_direct_absorption_at_10_per_μm_eV": 4.22, "direct_absorption_at_589_nm_per_μm": 0, "efficiency_of_an_ideal_solar_cell_0.5_μm_thick_by_direct_absorption_percent": 0.0}, "structure": {"cell": {"a": 6.237, "b": 6.273, "c": 6.379, "alpha": 99.54, "beta": 102.23, "gamma": 99.3}, "sites": [["Ba", "1a", 0, 0, 0], ["Al", "1a", 0.2039, 0.4771, 0.5888], ["Al", "1a", 0.4669, 0.6142, 0.1742], ["Ge", "1a", 0.6193, 0.1909, 0.4481], ["S", "1a", 0.1377, 0.5661, 0.2599], ["S", "1a", 0.2957, 0.1409, 0.5404], ["S", "1a", 0.4289, 0.7396, 0.8628], ["S", "1a", 0.5686, 0.2819, 0.1229], ["S", "1a", 0.7464, 0.8777, 0.4145], ["S", "1a", 0.8879, 0.4154, 0.7156]], "relaxed_in": "r²SCAN", "starting_structure": "a guess, made by putting other elements into another crystal's structure, and relaxing or resizing it with learned potentials"}, "ground_state": {"method": "r²SCAN", "program": "dft", "energy_above_hull_meV_per_atom": 6, "magnetic_order": "none"}, "notes_on_the_results": {"notes": ["Every transition is moved up by 0.63 eV, which makes the least direct gap 4.00 eV, as in HSE06. The band gap in HSE06 is 3.88 eV, and without phonons nothing is absorbed between the two.", "The transition across r²SCAN's least direct gap, at the zone-boundary point k = (0.5, 0, −0.5), is weak: its Kane energy 2|p|²/m is 0.12 eV, as a mean over polarisations. The first transition at that point whose mean Kane energy is 1 eV or more lies 2.02 eV higher.", "The polarisations' onsets lie close together: their spread, from where one reaches 1 per μm to where all do, is 0.04 eV.", "Up to 11 eV, the mean ε₂, smoothed, has a peak of 9.2 at 6.6 eV."]}, "run_times": {"this_property": ["HSE06 single point with band energies (10 atoms, 3×3×3 k-mesh, bands at 10 k-points): 28 s on 16 vCPUs (AMD EPYC).", "r²SCAN single point with independent-particle optics, 2 runs (10 atoms, 96 k-points): 28 s (1 k-point for the optics, 25 empty bands) and 5.5 min (49 empty bands) on 4 vCPUs (AMD EPYC).", "Together these used 31 vCPU-minutes."]}}